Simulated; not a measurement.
{"formula": "C10H10O4S2", "space_group": "P-1", "property": "orbital make-up of the electronic states", "method": {"name": "r²SCAN+rVV10, with Löwdin's projections of the states", "program": "our DFT code", "known_error": "In our tests on 61 crystals, our DFT code and VASP agreed within 0.05 eV on a centre and 1 point on a share nine times in ten, but another choice of orbitals often changes a share by 10 to 60% of itself, and typically moves a centre by 0.1 eV, or by 0.3 for an early metal's d and 0.7 for a metal's p."}, "notes": ["Our DFT code projects the states on free atoms' orbitals, made orthogonal by Löwdin's method, and our own script averages over energy, so counts and shares are approximate.", "A shell's centre is the mean energy of the middle 80% of its filled states, over all its element's atoms, and its marks are the means around their 10% and 90% points. Its count includes its share of the bonds, so a formally empty shell has one too.", "Energies are from the valence-band top, and states are counted down to −12 eV. A shell may have gaps between its marks, so its centre is a mean and needn't be a level. Weight in a distant band can pull a mark far out, and the centre too.", "The shares of the highest filled and the lowest empty state are means over any states that are degenerate with them. Those within 0.3 eV can differ, since a flatter band nearby can outweigh that state.", "The rest of the states lies in shells that aren't named, such as most elements' outer s, or in no orbital, as between the atoms.", "The remaining notes are on the crystal's structure and ground state.", "In a crystal of molecules, the gap in r²SCAN+rVV10 was typically 35 to 45% narrower than by G₀W₀ in our tests."], "caution": "Some of these results are doubtful; see the notes after them.", "values": {"filled_shells": {"C 2p": {"electrons_per_atom": 2.6, "centre_eV": -5.91, "lower_mark_eV": -9.6, "upper_mark_eV": -2.2}, "H 1s": {"electrons_per_atom": 0.6, "centre_eV": -6.96, "lower_mark_eV": -10.8, "upper_mark_eV": -3.7}, "O 2p": {"electrons_per_atom": 4.5, "centre_eV": -5.49, "lower_mark_eV": -9.6, "upper_mark_eV": -2.7}, "S 3p": {"electrons_per_atom": 3.9, "centre_eV": -3.39, "lower_mark_eV": -7.3, "upper_mark_eV": -0.5}}, "shares_within_0.3_eV_of_the_valence_band_top_percent": {"S 3p": 57, "C 2p": 38, "H 1s": 3, "O 2p": 1, "the rest": 1}, "shares_within_0.3_eV_of_the_conduction_band_bottom_percent": {"C 2p": 67, "O 2p": 16, "H 1s": 7, "S 3p": 2, "the rest": 9}, "shares_of_the_highest_filled_state_percent": {"S 3p": 60, "C 2p": 37, "H 1s": 2, "the rest": 1}, "shares_of_the_lowest_empty_state_percent": {"C 2p": 72, "O 2p": 14, "H 1s": 5, "S 3p": 1, "the rest": 9}}, "structure": {"cell": {"a": 5.42, "b": 6.738, "c": 7.354, "alpha": 82.79, "beta": 72.17, "gamma": 78.18}, "sites": [["C", "2i", 0.0589, 0.3037, 0.0829], ["C", "2i", 0.0824, 0.2346, 0.6051], ["C", "2i", 0.1452, 0.0221, 0.6889], ["C", "2i", 0.2009, 0.5928, 0.8751], ["C", "2i", 0.2583, 0.3986, 0.957], ["H", "2i", 0.2311, 0.4595, 0.4664], ["H", "2i", 0.2552, 0.924, 0.572], ["H", "2i", 0.2703, 0.0199, 0.7814], ["H", "2i", 0.3604, 0.6611, 0.778], ["H", "2i", 0.4609, 0.32, 0.9204], ["O", "2i", 0.1454, 0.6798, 0.3816], ["O", "2i", 0.29, 0.3167, 0.5182], ["S", "2i", 0.1616, 0.0583, 0.1773]], "relaxed_in": "r²SCAN+rVV10", "starting_structure": "a measured one from the Crystallography Open Database"}, "ground_state": {"method": "r²SCAN+rVV10", "program": "our DFT code", "energy_above_hull_meV_per_atom": 164, "magnetic_order": "none"}, "notes_on_the_results": {"notes": ["What a shell has below the lowest energy that is counted, as in the 2s bands of N, O and F, is left out, so its count can be short. That limit may run through a band here, so the marks and centres of H 1s may depend on it.", "The remaining notes are on the crystal's structure and ground state.", "Its volume ends 7% smaller than in the measured structure from which it began. The calculation leaves out thermal and zero-point expansion."]}, "run_times": {"this_property": ["Our DFT code, r²SCAN+rVV10 single point with density of states (26 atoms, 80 k-points, 792-point k-mesh for the density of states): 40 s on 16 vCPUs (AMD EPYC)."]}}